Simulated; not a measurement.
{"formula": "Rb2PdF6", "space_group": "Fm-3m", "property": "point defect", "of": {"defect": "Cl on F's site"}, "method": {"name": "HSE06 supercell at one k-point, with the atoms held where r²SCAN left them after a search in PBEsol, and corrected for its size", "program": "VASP 6.6.1, with our DFT code for the band gap and the permittivities, and pydefect 0.10.1 for the correction"}, "notes": ["An electron that might trap itself beside it wasn't sought.", "The remaining notes are on the crystal's structure and ground state.", "In our tests on compounds of Rh, Ir, Pd, Pt or Au with oxygen or a halogen, the gap in r²SCAN was typically 30 to 50% narrower than HSE06's, which may itself be too wide."], "caution": "Some of these results are doubtful; see the notes after them.", "structure": {"cell": {"a": 8.538}, "sites": [["Rb", "8c", 0.25, 0.25, 0.25], ["Pd", "4a", 0, 0, 0], ["F", "24e", 0.2246, 0, 0]], "relaxed_in": "r²SCAN", "starting_structure": "a calculated one from the Materials Project"}, "values": {"stable_charges": null, "transition_levels": null}, "ground_state": {"method": "r²SCAN", "program": "our DFT code", "energy_above_hull_meV_per_atom": 0, "magnetic_order": "none"}, "notes_on_the_results": {"notes": ["Charges from +2 to −2 were calculated, in a supercell of 54 atoms whose images lie 10.5 Å apart. There, at one mean-value k-point, away from Γ, VASP relaxed 16 defect structures with PBEsol, and then, with r²SCAN, the best at each charge that the defect held. A relaxation stops, often at its first step in the second functional, once it is predicted to gain under 4 meV more in the first or 8 meV in the second, and that gain is counted. One that runs out of steps may have up to 50 meV left. The size correction (after Kumagai and Oba) uses a static permittivity of 4.9.", "VASP then ran HSE06 on three of the defect's structures and on the perfect cell, with the atoms held. Those are the states that were stable in r²SCAN or might become so, and the hybrid hasn't tested any other charge. The valence-band top is the perfect cell's highest level, moved by r²SCAN's step from its k-point to the true top, and the gap of 4.6 eV is HSE06's by our DFT code.", "Its levels in HSE06 aren't settled, since the study in r²SCAN, with self-interaction taken out, traps a hole on it, and the hybrid binds it less than that study does, and by under 0.6 eV if at all, on a structure from that study.", "Counting from the valence-band top, the study from r²SCAN's energies, in the same gap, has (+1/0) at 0.99 eV. That study's energy at a charge of +1 isn't plain r²SCAN's, whose self-interaction tends to spread a carrier. The trapped hole's energy is taken from its orbital, as calculated in the same structure without that carrier. Not all of that study's levels are settled.", "These further numbers aren't settled. By HSE06's own states, at +1 and 0, (+1/0) lies 0.24 eV above the valence-band top.", "Another form of this crystal is 2 meV per atom lower, so this one may be unstable to a distortion that this supercell can't hold."], "on_the_method": {"known_error": "This sort of defect wasn't checked systematically, but donors' levels deeper than 0.1 eV were 0.3 eV from measured ones on average, and anion vacancies' 0.5 eV."}}, "run_times": {"this_property": ["Our DFT code, r²SCAN single point (9 atoms, 4×4×4 k-mesh): 6 s on 4 vCPUs (AMD EPYC).", "Our DFT code, HSE06 single point (9 atoms, 4×4×4 k-mesh): 11 s on 16 vCPUs (AMD EPYC).", "Our DFT code, r²SCAN single point with band energies (9 atoms, 5×5×5 k-mesh, bands at 4 k-points): 7 s on 4 vCPUs (AMD EPYC).", "Our DFT code, r²SCAN DFPT Γ-point phonons, permittivity and Born charges with their ground state (9 atoms, 5×5×5 k-mesh, further k-points of its own for the field's response): 17 s on 16 vCPUs (AMD EPYC).", "pydefect, finite-size charge corrections, 22 runs: 2 to 3 s each on 4 vCPUs (AMD EPYC), summing to 52 s.", "Its runs, timed or not, include those on the perfect crystal, and the semilocal search for the defect's structures."]}}